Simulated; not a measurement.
{"series": "A molecule breaks one of a surface atom's bonds (the etchant: H₂O; the proton's relay: H₂O; the surface: Si(100)-(2×1), with one H on each dimer atom; the site: 1; the atom's end groups: H; the atom's bonds to the solid: 3; the kind of bond: one to the solid)", "what_changes": "the bond", "about": "These values are gathered from the members' own records, and the series may have further members that aren't given here. A pair of members is compared in the methods that have both. The methods disagree on it if two put it in opposite orders, each by more than any stated margin, and it's otherwise too close to tell if one is within that margin. Signs are counted likewise. A percentage is null where the mean size is within the margin. Agreement between methods doesn't show that they're right.", "quantities": [{"quantity": "the barrier from the lowest earlier minimum on the surface to the saddle, in eV", "methods_and_checks": ["Plane-wave PAW DFT on slabs in the DFT code, with no zero-point terms. A learned potential proposed the structures, r²SCAN+rVV10 converged them, and any other method is a single point on those. Where 17 saddles from the same search were set against experiments, mostly for small molecules on silicon and metals, r²SCAN+rVV10's energy from the gas was off by 0.38 eV on average (70% of their mean size), and too low in 16. Against seven measured activation energies of eliminations from silanes, halodisilanes and germanes in the gas, r²SCAN+rVV10 with zero-point terms was off by 0.18 eV on average (8%), and missed our mark on the changes between like reactions (0.28 eV off, or about 100% of their mean size). On those molecules ωB97M-V (7%) and CCSD(T) (5%) met our marks. The highest step of one atom's removal didn't predict the measured activation energies of eight whole etches of Si and SiO₂, and missed our mark. Three of those, all by halogens or their atoms, had a stage for which no path to a stable product was found, and the other five were off by 0.8 eV on average (about 80%). RPBE has no dispersion term, so can put a state that dispersion binds, as it does a large adsorbed molecule, far too high. The methods' agreement is therefore also counted without it. A value “on a cluster” is a hybrid's on the slab, corrected to the named method on a cluster that is cut from it, and so isn't independent of that hybrid's."], "members": [{"member": "to *Si (a back bond)", "note": "Its own record lists a doubt.", "r²SCAN+rVV10": 1.62, "CCSD(T) on a cluster": 2.02, "HSE06-D3(BJ)": 1.69, "rev-vdW-DF2": 1.54, "RPBE": 1.72, "ωB97M-V": 1.91}, {"member": "to *SiH (a dimer bond)", "note": "Its own record lists a doubt.", "r²SCAN+rVV10": 1.25, "CCSD(T) on a cluster": 1.52, "HSE06-D3(BJ)": 1.23, "rev-vdW-DF2": 1.16, "RPBE": 1.27, "ωB97M-V": 1.41}], "agreement": {"margin": 0.03, "all methods but CCSD(T) on a cluster and RPBE": {"on_each_member's_sign": {"agree": 2, "disagree": 0}, "on_each_pair's_order": {"agree": 1, "disagree": 0}}, "all methods": {"on_each_member's_sign": {"agree": 2, "disagree": 0}, "on_each_pair's_order": {"agree": 1, "disagree": 0}}, "HSE06-D3(BJ) against r²SCAN+rVV10": {"on_each_member's_sign": {"agree": 2, "disagree": 0}, "on_each_pair's_order": {"agree": 1, "disagree": 0}, "mean_difference": 0.025, "mean_absolute_difference_as_percent_of_the_mean_size": 3.1, "mean_absolute_difference_in_changes_between_members_as_percent_of_their_mean_size": 24.3}, "rev-vdW-DF2 against r²SCAN+rVV10": {"on_each_member's_sign": {"agree": 2, "disagree": 0}, "on_each_pair's_order": {"agree": 1, "disagree": 0}, "mean_difference": -0.085, "mean_absolute_difference_as_percent_of_the_mean_size": 5.9, "mean_absolute_difference_in_changes_between_members_as_percent_of_their_mean_size": 2.7}, "ωB97M-V against r²SCAN+rVV10": {"on_each_member's_sign": {"agree": 2, "disagree": 0}, "on_each_pair's_order": {"agree": 1, "disagree": 0}, "mean_difference": 0.225, "mean_absolute_difference_as_percent_of_the_mean_size": 15.7, "mean_absolute_difference_in_changes_between_members_as_percent_of_their_mean_size": 35.1}, "CCSD(T) on a cluster against r²SCAN+rVV10": {"on_each_member's_sign": {"agree": 2, "disagree": 0}, "on_each_pair's_order": {"agree": 1, "disagree": 0}, "mean_difference": 0.335, "mean_absolute_difference_as_percent_of_the_mean_size": 23.3, "mean_absolute_difference_in_changes_between_members_as_percent_of_their_mean_size": 35.1}, "RPBE against r²SCAN+rVV10": {"on_each_member's_sign": {"agree": 2, "disagree": 0}, "on_each_pair's_order": {"agree": 1, "disagree": 0}, "mean_difference": 0.06, "mean_absolute_difference_as_percent_of_the_mean_size": 4.2, "mean_absolute_difference_in_changes_between_members_as_percent_of_their_mean_size": 21.6}}}, {"quantity": "the largest rise on the whole way from the reactants to the products, any desorption included, in eV", "methods_and_checks": ["Plane-wave PAW DFT on slabs in the DFT code, with no zero-point terms. A learned potential proposed the structures, r²SCAN+rVV10 converged them, and any other method is a single point on those. Where 17 saddles from the same search were set against experiments, mostly for small molecules on silicon and metals, r²SCAN+rVV10's energy from the gas was off by 0.38 eV on average (70% of their mean size), and too low in 16. Against seven measured activation energies of eliminations from silanes, halodisilanes and germanes in the gas, r²SCAN+rVV10 with zero-point terms was off by 0.18 eV on average (8%), and missed our mark on the changes between like reactions (0.28 eV off, or about 100% of their mean size). On those molecules ωB97M-V (7%) and CCSD(T) (5%) met our marks. The highest step of one atom's removal didn't predict the measured activation energies of eight whole etches of Si and SiO₂, and missed our mark. Three of those, all by halogens or their atoms, had a stage for which no path to a stable product was found, and the other five were off by 0.8 eV on average (about 80%). RPBE has no dispersion term, so can put a state that dispersion binds, as it does a large adsorbed molecule, far too high. The methods' agreement is therefore also counted without it. A value “on a cluster” is a hybrid's on the slab, corrected to the named method on a cluster that is cut from it, and so isn't independent of that hybrid's."], "members": [{"member": "to *Si (a back bond)", "note": "Its own record lists a doubt.", "r²SCAN+rVV10": 1.62, "CCSD(T) on a cluster": 2.02, "HSE06-D3(BJ)": 1.69, "rev-vdW-DF2": 1.54, "RPBE": 1.85, "ωB97M-V": 1.91}, {"member": "to *SiH (a dimer bond)", "note": "Its own record lists a doubt.", "r²SCAN+rVV10": 1.25, "CCSD(T) on a cluster": 1.52, "HSE06-D3(BJ)": 1.23, "rev-vdW-DF2": 1.16, "RPBE": 1.41, "ωB97M-V": 1.41}], "agreement": {"margin": 0.03, "all methods but CCSD(T) on a cluster and RPBE": {"on_each_member's_sign": {"agree": 2, "disagree": 0}, "on_each_pair's_order": {"agree": 1, "disagree": 0}}, "all methods": {"on_each_member's_sign": {"agree": 2, "disagree": 0}, "on_each_pair's_order": {"agree": 1, "disagree": 0}}, "HSE06-D3(BJ) against r²SCAN+rVV10": {"on_each_member's_sign": {"agree": 2, "disagree": 0}, "on_each_pair's_order": {"agree": 1, "disagree": 0}, "mean_difference": 0.025, "mean_absolute_difference_as_percent_of_the_mean_size": 3.1, "mean_absolute_difference_in_changes_between_members_as_percent_of_their_mean_size": 24.3}, "rev-vdW-DF2 against r²SCAN+rVV10": {"on_each_member's_sign": {"agree": 2, "disagree": 0}, "on_each_pair's_order": {"agree": 1, "disagree": 0}, "mean_difference": -0.085, "mean_absolute_difference_as_percent_of_the_mean_size": 5.9, "mean_absolute_difference_in_changes_between_members_as_percent_of_their_mean_size": 2.7}, "ωB97M-V against r²SCAN+rVV10": {"on_each_member's_sign": {"agree": 2, "disagree": 0}, "on_each_pair's_order": {"agree": 1, "disagree": 0}, "mean_difference": 0.225, "mean_absolute_difference_as_percent_of_the_mean_size": 15.7, "mean_absolute_difference_in_changes_between_members_as_percent_of_their_mean_size": 35.1}, "CCSD(T) on a cluster against r²SCAN+rVV10": {"on_each_member's_sign": {"agree": 2, "disagree": 0}, "on_each_pair's_order": {"agree": 1, "disagree": 0}, "mean_difference": 0.335, "mean_absolute_difference_as_percent_of_the_mean_size": 23.3, "mean_absolute_difference_in_changes_between_members_as_percent_of_their_mean_size": 35.1}, "RPBE against r²SCAN+rVV10": {"on_each_member's_sign": {"agree": 2, "disagree": 0}, "on_each_pair's_order": {"agree": 1, "disagree": 0}, "mean_difference": 0.195, "mean_absolute_difference_as_percent_of_the_mean_size": 13.6, "mean_absolute_difference_in_changes_between_members_as_percent_of_their_mean_size": 18.9}}}, {"quantity": "the saddle's energy from the gas, in eV", "methods_and_checks": ["Plane-wave PAW DFT on slabs in the DFT code, with no zero-point terms. A learned potential proposed the structures, r²SCAN+rVV10 converged them, and any other method is a single point on those. Where 17 saddles from the same search were set against experiments, mostly for small molecules on silicon and metals, r²SCAN+rVV10's energy from the gas was off by 0.38 eV on average (70% of their mean size), and too low in 16. Against seven measured activation energies of eliminations from silanes, halodisilanes and germanes in the gas, r²SCAN+rVV10 with zero-point terms was off by 0.18 eV on average (8%), and missed our mark on the changes between like reactions (0.28 eV off, or about 100% of their mean size). On those molecules ωB97M-V (7%) and CCSD(T) (5%) met our marks. The highest step of one atom's removal didn't predict the measured activation energies of eight whole etches of Si and SiO₂, and missed our mark. Three of those, all by halogens or their atoms, had a stage for which no path to a stable product was found, and the other five were off by 0.8 eV on average (about 80%). RPBE has no dispersion term, so can put a state that dispersion binds, as it does a large adsorbed molecule, far too high. The methods' agreement is therefore also counted without it. A value “on a cluster” is a hybrid's on the slab, corrected to the named method on a cluster that is cut from it, and so isn't independent of that hybrid's."], "members": [{"member": "to *Si (a back bond)", "note": "Its own record lists a doubt.", "r²SCAN+rVV10": 0.96, "CCSD(T) on a cluster": 1.38, "HSE06-D3(BJ)": 1.1, "rev-vdW-DF2": 0.99, "RPBE": 1.85, "ωB97M-V": 1.23}, {"member": "to *SiH (a dimer bond)", "note": "Its own record lists a doubt.", "r²SCAN+rVV10": 0.59, "CCSD(T) on a cluster": 0.87, "HSE06-D3(BJ)": 0.64, "rev-vdW-DF2": 0.6, "RPBE": 1.41, "ωB97M-V": 0.73}], "agreement": {"margin": 0.03, "all methods but CCSD(T) on a cluster and RPBE": {"on_each_member's_sign": {"agree": 2, "disagree": 0}, "on_each_pair's_order": {"agree": 1, "disagree": 0}}, "all methods": {"on_each_member's_sign": {"agree": 2, "disagree": 0}, "on_each_pair's_order": {"agree": 1, "disagree": 0}}, "HSE06-D3(BJ) against r²SCAN+rVV10": {"on_each_member's_sign": {"agree": 2, "disagree": 0}, "on_each_pair's_order": {"agree": 1, "disagree": 0}, "mean_difference": 0.095, "mean_absolute_difference_as_percent_of_the_mean_size": 12.3, "mean_absolute_difference_in_changes_between_members_as_percent_of_their_mean_size": 24.3}, "rev-vdW-DF2 against r²SCAN+rVV10": {"on_each_member's_sign": {"agree": 2, "disagree": 0}, "on_each_pair's_order": {"agree": 1, "disagree": 0}, "mean_difference": 0.02, "mean_absolute_difference_as_percent_of_the_mean_size": 2.6, "mean_absolute_difference_in_changes_between_members_as_percent_of_their_mean_size": 5.4}, "ωB97M-V against r²SCAN+rVV10": {"on_each_member's_sign": {"agree": 2, "disagree": 0}, "on_each_pair's_order": {"agree": 1, "disagree": 0}, "mean_difference": 0.205, "mean_absolute_difference_as_percent_of_the_mean_size": 26.5, "mean_absolute_difference_in_changes_between_members_as_percent_of_their_mean_size": 35.1}, "CCSD(T) on a cluster against r²SCAN+rVV10": {"on_each_member's_sign": {"agree": 2, "disagree": 0}, "on_each_pair's_order": {"agree": 1, "disagree": 0}, "mean_difference": 0.35, "mean_absolute_difference_as_percent_of_the_mean_size": 45.2, "mean_absolute_difference_in_changes_between_members_as_percent_of_their_mean_size": 37.8}, "RPBE against r²SCAN+rVV10": {"on_each_member's_sign": {"agree": 2, "disagree": 0}, "on_each_pair's_order": {"agree": 1, "disagree": 0}, "mean_difference": 0.855, "mean_absolute_difference_as_percent_of_the_mean_size": 110.3, "mean_absolute_difference_in_changes_between_members_as_percent_of_their_mean_size": 18.9}}}, {"quantity": "the adsorption energy, in eV", "methods_and_checks": ["Plane-wave PAW DFT on slabs in the DFT code, with no zero-point terms. A learned potential proposed the structures, r²SCAN+rVV10 converged them, and any other method is a single point on those. Where 17 saddles from the same search were set against experiments, mostly for small molecules on silicon and metals, r²SCAN+rVV10's energy from the gas was off by 0.38 eV on average (70% of their mean size), and too low in 16. Against seven measured activation energies of eliminations from silanes, halodisilanes and germanes in the gas, r²SCAN+rVV10 with zero-point terms was off by 0.18 eV on average (8%), and missed our mark on the changes between like reactions (0.28 eV off, or about 100% of their mean size). On those molecules ωB97M-V (7%) and CCSD(T) (5%) met our marks. The highest step of one atom's removal didn't predict the measured activation energies of eight whole etches of Si and SiO₂, and missed our mark. Three of those, all by halogens or their atoms, had a stage for which no path to a stable product was found, and the other five were off by 0.8 eV on average (about 80%). RPBE has no dispersion term, so can put a state that dispersion binds, as it does a large adsorbed molecule, far too high. The methods' agreement is therefore also counted without it. A value “on a cluster” is a hybrid's on the slab, corrected to the named method on a cluster that is cut from it, and so isn't independent of that hybrid's."], "members": [{"member": "to *Si (a back bond)", "note": "Its own record lists a doubt.", "r²SCAN+rVV10": -0.66, "CCSD(T) on a cluster": -0.63, "HSE06-D3(BJ)": -0.59, "rev-vdW-DF2": -0.56, "RPBE": 0.13, "ωB97M-V": -0.68}, {"member": "to *SiH (a dimer bond)", "note": "Its own record lists a doubt.", "r²SCAN+rVV10": -0.66, "CCSD(T) on a cluster": -0.65, "HSE06-D3(BJ)": -0.59, "rev-vdW-DF2": -0.56, "RPBE": 0.13, "ωB97M-V": -0.68}], "agreement": {"margin": 0.03, "all methods but CCSD(T) on a cluster and RPBE": {"on_each_member's_sign": {"agree": 2, "disagree": 0}, "on_each_pair's_order": {"agree": 0, "disagree": 0, "too_close_to_tell": 1}}, "all methods": {"on_each_member's_sign": {"agree": 0, "disagree": 2}, "on_each_pair's_order": {"agree": 0, "disagree": 0, "too_close_to_tell": 1}}, "HSE06-D3(BJ) against r²SCAN+rVV10": {"on_each_member's_sign": {"agree": 2, "disagree": 0}, "on_each_pair's_order": {"agree": 0, "disagree": 0, "too_close_to_tell": 1}, "mean_difference": 0.07, "mean_absolute_difference_as_percent_of_the_mean_size": 10.6, "mean_absolute_difference_in_changes_between_members_as_percent_of_their_mean_size": null}, "rev-vdW-DF2 against r²SCAN+rVV10": {"on_each_member's_sign": {"agree": 2, "disagree": 0}, "on_each_pair's_order": {"agree": 0, "disagree": 0, "too_close_to_tell": 1}, "mean_difference": 0.1, "mean_absolute_difference_as_percent_of_the_mean_size": 15.2, "mean_absolute_difference_in_changes_between_members_as_percent_of_their_mean_size": null}, "ωB97M-V against r²SCAN+rVV10": {"on_each_member's_sign": {"agree": 2, "disagree": 0}, "on_each_pair's_order": {"agree": 0, "disagree": 0, "too_close_to_tell": 1}, "mean_difference": -0.02, "mean_absolute_difference_as_percent_of_the_mean_size": 3.0, "mean_absolute_difference_in_changes_between_members_as_percent_of_their_mean_size": null}, "CCSD(T) on a cluster against r²SCAN+rVV10": {"on_each_member's_sign": {"agree": 2, "disagree": 0}, "on_each_pair's_order": {"agree": 0, "disagree": 0, "too_close_to_tell": 1}, "mean_difference": 0.02, "mean_absolute_difference_as_percent_of_the_mean_size": 3.0, "mean_absolute_difference_in_changes_between_members_as_percent_of_their_mean_size": null}, "RPBE against r²SCAN+rVV10": {"on_each_member's_sign": {"agree": 0, "disagree": 2}, "on_each_pair's_order": {"agree": 0, "disagree": 0, "too_close_to_tell": 1}, "mean_difference": 0.79, "mean_absolute_difference_as_percent_of_the_mean_size": 119.7, "mean_absolute_difference_in_changes_between_members_as_percent_of_their_mean_size": null}}}, {"quantity": "the reaction energy, in eV", "methods_and_checks": ["Plane-wave PAW DFT on slabs in the DFT code, with no zero-point terms. A learned potential proposed the structures, r²SCAN+rVV10 converged them, and any other method is a single point on those. Where 17 saddles from the same search were set against experiments, mostly for small molecules on silicon and metals, r²SCAN+rVV10's energy from the gas was off by 0.38 eV on average (70% of their mean size), and too low in 16. Against seven measured activation energies of eliminations from silanes, halodisilanes and germanes in the gas, r²SCAN+rVV10 with zero-point terms was off by 0.18 eV on average (8%), and missed our mark on the changes between like reactions (0.28 eV off, or about 100% of their mean size). On those molecules ωB97M-V (7%) and CCSD(T) (5%) met our marks. The highest step of one atom's removal didn't predict the measured activation energies of eight whole etches of Si and SiO₂, and missed our mark. Three of those, all by halogens or their atoms, had a stage for which no path to a stable product was found, and the other five were off by 0.8 eV on average (about 80%). RPBE has no dispersion term, so can put a state that dispersion binds, as it does a large adsorbed molecule, far too high. The methods' agreement is therefore also counted without it. A value “on a cluster” is a hybrid's on the slab, corrected to the named method on a cluster that is cut from it, and so isn't independent of that hybrid's."], "members": [{"member": "to *Si (a back bond)", "note": "Its own record lists a doubt. It's to the lowest product found. The path's own is -0.06 eV in r²SCAN+rVV10. ", "r²SCAN+rVV10": -0.14, "CCSD(T) on a cluster": -0.1, "HSE06-D3(BJ)": 0.0, "rev-vdW-DF2": -0.09, "RPBE": 0.36, "ωB97M-V": -0.2}, {"member": "to *SiH (a dimer bond)", "note": "Its own record lists a doubt. It's to the lowest product found. The path's own is -0.79 eV in r²SCAN+rVV10.", "r²SCAN+rVV10": -0.84, "CCSD(T) on a cluster": -0.82, "HSE06-D3(BJ)": -0.72, "rev-vdW-DF2": -0.77, "RPBE": -0.3, "ωB97M-V": -0.87}], "agreement": {"margin": 0.03, "all methods but CCSD(T) on a cluster and RPBE": {"on_each_member's_sign": {"agree": 1, "disagree": 0, "too_close_to_tell": 1}, "on_each_pair's_order": {"agree": 1, "disagree": 0}}, "all methods": {"on_each_member's_sign": {"agree": 1, "disagree": 1}, "on_each_pair's_order": {"agree": 1, "disagree": 0}}, "HSE06-D3(BJ) against r²SCAN+rVV10": {"on_each_member's_sign": {"agree": 1, "disagree": 0, "too_close_to_tell": 1}, "on_each_pair's_order": {"agree": 1, "disagree": 0}, "mean_difference": 0.13, "mean_absolute_difference_as_percent_of_the_mean_size": 26.5, "mean_absolute_difference_in_changes_between_members_as_percent_of_their_mean_size": 2.9}, "rev-vdW-DF2 against r²SCAN+rVV10": {"on_each_member's_sign": {"agree": 2, "disagree": 0}, "on_each_pair's_order": {"agree": 1, "disagree": 0}, "mean_difference": 0.06, "mean_absolute_difference_as_percent_of_the_mean_size": 12.2, "mean_absolute_difference_in_changes_between_members_as_percent_of_their_mean_size": 2.9}, "ωB97M-V against r²SCAN+rVV10": {"on_each_member's_sign": {"agree": 2, "disagree": 0}, "on_each_pair's_order": {"agree": 1, "disagree": 0}, "mean_difference": -0.045, "mean_absolute_difference_as_percent_of_the_mean_size": 9.2, "mean_absolute_difference_in_changes_between_members_as_percent_of_their_mean_size": 4.3}, "CCSD(T) on a cluster against r²SCAN+rVV10": {"on_each_member's_sign": {"agree": 2, "disagree": 0}, "on_each_pair's_order": {"agree": 1, "disagree": 0}, "mean_difference": 0.03, "mean_absolute_difference_as_percent_of_the_mean_size": 6.1, "mean_absolute_difference_in_changes_between_members_as_percent_of_their_mean_size": 2.9}, "RPBE against r²SCAN+rVV10": {"on_each_member's_sign": {"agree": 1, "disagree": 1}, "on_each_pair's_order": {"agree": 1, "disagree": 0}, "mean_difference": 0.52, "mean_absolute_difference_as_percent_of_the_mean_size": 106.1, "mean_absolute_difference_in_changes_between_members_as_percent_of_their_mean_size": 5.7}}}]}